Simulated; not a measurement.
{"formula": "BiHgO2Br", "space_group": "P2_1/m", "property": "Bader charges", "method": {"name": "r²SCAN+rVV10, with Bader's analysis of the density", "program": "our DFT code", "known_error": "In our tests on over 100 crystals, our DFT code's and VASP's mean charges of an element differed by 0.01 e in the median, and by about 0.3 e at most, in perchlorates, where our DFT code's match a calculation with all the electrons."}, "notes": ["Sites are numbered by element in the order of the structure's list, and are given only where an element's atoms differ by 0.05 e or more.", "A Bader charge is not an oxidation state: in a salt it's usually smaller, and in an alloy it also counts how the atoms share the space.", "Our own script averages the atoms' charges, and gives any maximum of the density on a bond between two like atoms of a non-metal or metalloid to those atoms.", "The values leave out spin–orbit coupling.", "The remaining notes are on the crystal's structure and ground state.", "The gap in r²SCAN+rVV10 is typically 20 to 30% too narrow, by our tests."], "structure": {"cell": {"a": 6.448, "b": 4.216, "c": 7.635, "beta": 100.2}, "sites": [["Bi", "2e", 0.1775, 0.25, 0.4057], ["Hg", "2e", 0.1667, 0.25, 0.912], ["O", "2e", 0.9482, 0.25, 0.5844], ["O", "2e", 0.9879, 0.25, 0.1465], ["Br", "2e", 0.5304, 0.25, 0.8001]], "relaxed_in": "r²SCAN+rVV10", "starting_structure": "a calculated one, made by putting other elements into a structure from the Materials Project or the Crystallography Open Database and relaxing it with the learned potential PET-OMat"}, "values": {"mean_charges_e": {"Bi": 1.85, "Hg": 0.98, "O": -1.15, "Br": -0.53}, "charges_of_unlike_sites_e": {"O1": -1.22, "O2": -1.08}, "mean_basin_volumes_Å3": {"Bi": 21.7, "Hg": 20.0, "O": 13.6, "Br": 33.3}}, "ground_state": {"method": "r²SCAN+rVV10", "program": "our DFT code", "energy_above_hull_meV_per_atom": 16, "magnetic_order": "none"}, "run_times": {"this_property": ["Our DFT code, r²SCAN+rVV10 single point with Bader charges (10 atoms, 180 k-points): 26 s on 4 vCPUs (Intel Xeon)."]}}